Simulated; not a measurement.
{"subject": "a clean grain boundary", "material": "Mo (bcc)", "boundary": "Σ53 (950)[001] symmetric tilt boundary", "method": "Plane-wave PAW DFT in our DFT code, at 0 K, without vibrations or spin–orbit coupling. The cell is a periodic bicrystal of 84 atoms, with two equivalent boundaries about 13 Å apart. r²SCAN relaxed its atoms (to 0.01 eV/Å, from a shaken start in place of the program's test for saddles) and its third vector, with the other two held at r²SCAN's bulk lattice. The boundary's energy is the bicrystal's excess over the perfect crystal, on the same k-points in the plane. The work of separation is the energy to part one boundary into two faces in the same repeat, so it has no plastic work and no larger reconstruction. The faces are as the cut leaves them, and may keep part of the boundary. r²SCAN relaxed the faces on a coarser mesh, and their energy is on the bicrystal's. The values in PBEsol and RPBE are single points on r²SCAN's structures, scaled evenly to each method's own bulk volume. The bicrystal's mesh has 72 k-points, a Gaussian smearing of 0.15 eV is extrapolated to none, and the smooth cutoff's middle is 450 eV in r²SCAN, 450 eV in PBEsol and 450 eV in RPBE. The search for lower electronic states was on for these energies.", "search": "Potentials only proposed the structures. 567 trials, many with annealing, varied the grains' slide and the boundary's number of atoms, in repeats of up to 2 coincidence cells. Most ran on the learned potential NEP89, and the learned potential PET-MAD ranked the best. The first two searches, which were independent, ended on the same energy. r²SCAN relaxed 5 candidates, and this is the lowest that ended soundly, or the simplest within 0.003 J/m² plus 0.7% of it. The cut is the weakest that the potential found among 73 flat and wavy ones, with the two weakest compared in r²SCAN.", "lab_check": "This sort missed its lab check, of clean boundaries in metals. The median of three of our higher-energy boundaries stood for a polycrystal. The energies were measured hot, and ours are at 0 K. Works of separation are unchecked.", "our_tests": "These are of samples from all our crystals. Of 62 boundaries searched again, about three times as long and from other seeds, 4 fell by 3 to 5% in energy and no other by over 1%. In 30, grains 1.7 times as thick changed the energy by 1.3% on average (at most 6.5%), and the excess volume by 0.03 Å (10% of its mean). Relaxing 13 again, with no symmetry and the program's own tolerances and test for saddles, left 12 within 0.5%, while one grain of the other transformed. On six, VASP's r²SCAN was within 3% of our DFT code's in the work of separation, and in the energy within 4%, or 0.003 J/m² for a twin of 0.02.", "geometry": {"relation": "The upper grain is the lower one turned by 180° about the boundary's normal.", "disorientation_deg": 31.9, "lower_grain's_directions": {"x": "[001]", "y": "[5-90]"}, "r²SCAN_lattice_constants_A": [3.151, 3.151, 3.151], "in_series": ["symmetric tilt about [001], at 58.1° (the tilt angle, which is 0° on (100))"]}, "boundary_energy_J_m2": {"r²SCAN": 2.23, "PBEsol": 2.163, "RPBE": 1.992}, "work_of_separation_J_m2": {"r²SCAN": 4.43, "PBEsol": 4.72, "RPBE": 3.81}, "agreement": "The methods agree on the sign of the boundary's energy, and span 11% of r²SCAN's value. The methods agree on the sign of the work of separation, and span 21% of r²SCAN's value.", "r²SCAN_form": {"about": "A bond joins atoms within 3.8 Å. An atom is disturbed if its nearest shells, of twelve or more atoms, lie, as a root mean square, over a tenth of the shortest bond from their places in either grain. A hole's radius is the distance from its middle to the nearest nucleus. Counts are for one boundary.", "excess_volume_A3_per_A2": 0.25, "repeat_in_coincidence_cells": 1, "repeat's_area_A2": 51.1, "the_boundary's_plane_is": "no mirror or glide plane", "disturbed_atoms_per_nm2": 31.3, "net_bonds_missing_per_nm2": 7.8, "bonds_cut_in_separation_per_nm2": 54.8, "shortest_distances_A": {"bicrystal": {"Mo–Mo": 2.42}, "bulk": {"Mo–Mo": 2.73}}, "roomiest_hole's_radius_A": {"bicrystal": 2.09, "bulk": 1.76}}, "r²SCAN_sites": {"about": "The 12 most disturbed of the boundary's unlike sites, and then the bulk's.", "columns": ["element", "height_over_the_boundary_A", "in_each_repeat", "bonds", "shortest_bond_A", "mean_bond_A", "voronoi_volume_A3", "bader_charge_e"], "rows": [["Mo", 0.44, 1, 12, 2.45, 2.83, 15.5, -0.07], ["Mo", -0.58, 1, 13, 2.42, 2.91, 15.8, -0.09], ["Mo", 0.48, 1, 13, 2.49, 2.94, 16.3, -0.09], ["Mo", -0.73, 1, 13, 2.52, 2.99, 17.5, 0.03], ["Mo", -0.71, 1, 15, 2.66, 3.07, 17.8, 0.09], ["Mo", 0.56, 1, 16, 2.67, 3.08, 17.5, 0.1], ["Mo", 0.78, 1, 15, 2.67, 3.07, 18.1, 0.08], ["Mo", 1.69, 1, 13, 2.52, 2.93, 16.3, -0.02], ["Mo", -1.67, 1, 13, 2.49, 2.91, 15.8, -0.09], ["Mo", 1.55, 1, 13, 2.42, 2.89, 15.4, -0.07], ["Mo", -1.58, 1, 13, 2.45, 2.86, 15.2, -0.05], ["Mo", -2.11, 1, 14, 2.65, 3.0, 17.4, 0.05], ["Mo", "bulk", null, 14, 2.73, 2.91, 15.6, 0.0]]}, "r²SCAN_other_forms": [{"repeat_in_coincidence_cells": 1, "boundary_energy_J_m2": 2.286, "excess_volume_A3_per_A2": 0.26}, {"repeat_in_coincidence_cells": 2, "boundary_energy_J_m2": 2.344, "excess_volume_A3_per_A2": 0.27}], "r²SCAN_structure": {"about": "The relaxed bicrystal, in Cartesian Å. One boundary lies at z = 13.10, and the other at about 0.", "cell": [[3.151, 0.0, 0.0], [-1.575, 16.22, 0.0], [0.0, 0.0, 26.203]], "atoms": ["Mo 2.39 3.96 0.44", "Mo 0.93 13.26 0.48", "Mo 0.84 6.21 0.56", "Mo -0.69 15.45 0.78", "Mo -0.29 8.42 1.55", "Mo 2.68 1.34 1.69", "Mo 1.25 10.57 1.89", "Mo 0.99 3.52 2.46", "Mo -0.51 12.70 2.54", "Mo -0.54 5.70 2.93", "Mo 1.03 14.86 3.11", "Mo 1.14 7.79 3.57", "Mo 1.05 0.74 3.79", "Mo -0.44 9.98 4.12", "Mo 2.62 2.92 4.50", "Mo 1.10 12.10 4.67", "Mo 1.08 5.07 5.10", "Mo -0.51 14.25 5.28", "Mo -0.47 7.20 5.69", "Mo 2.62 0.16 5.93", "Mo 1.11 9.34 6.25", "Mo 1.05 2.29 6.61", "Mo -0.49 11.48 6.83", "Mo 2.66 4.44 7.24", "Mo 1.06 13.64 7.42", "Mo 1.11 6.57 7.84", "Mo -0.55 15.79 8.09", "Mo -0.46 8.72 8.40", "Mo 2.61 1.67 8.74", "Mo 1.08 10.86 8.96", "Mo 1.08 3.82 9.39", "Mo -0.54 13.05 9.51", "Mo -0.40 5.93 10.02", "Mo 1.05 15.18 10.21", "Mo 1.21 8.14 10.50", "Mo 0.95 1.02 10.99", "Mo -0.54 10.27 11.15", "Mo 2.55 3.17 11.43", "Mo 0.97 12.44 11.52", "Mo -0.41 14.73 12.37", "Mo 1.46 5.40 12.39", "Mo -0.15 7.61 12.52", "Mo -0.82 12.26 13.55", "Mo 0.64 2.96 13.58", "Mo 0.74 10.01 13.66", "Mo 2.26 0.77 13.88", "Mo 1.86 7.80 14.65", "Mo -1.10 14.88 14.79", "Mo 0.33 5.65 14.99", "Mo 0.59 12.70 15.56", "Mo 2.08 3.52 15.64", "Mo 2.11 10.51 16.03", "Mo 0.54 1.36 16.21", "Mo 0.43 8.43 16.67", "Mo 0.53 15.48 16.89", "Mo 2.01 6.24 17.22", "Mo -1.04 13.30 17.60", "Mo 0.48 4.12 17.77", "Mo 0.50 11.15 18.20", "Mo 2.09 1.97 18.39", "Mo 2.05 9.02 18.79", "Mo -1.05 16.06 19.04", "Mo 0.46 6.88 19.35", "Mo 0.53 13.93 19.71", "Mo 2.06 4.73 19.93", "Mo -1.08 11.78 20.34", "Mo 0.51 2.58 20.52", "Mo 0.47 9.65 20.94", "Mo 2.12 0.43 21.19", "Mo 2.03 7.50 21.50", "Mo -1.04 14.55 21.84", "Mo 0.50 5.36 22.06", "Mo 0.50 12.40 22.49", "Mo 2.11 3.17 22.62", "Mo 1.97 10.29 23.12", "Mo 0.52 1.04 23.31", "Mo 0.37 8.08 23.60", "Mo 0.62 15.20 24.09", "Mo 2.12 5.95 24.25", "Mo -0.97 13.05 24.54", "Mo 0.60 3.78 24.62", "Mo 1.99 1.49 25.47", "Mo 0.12 10.82 25.49", "Mo 1.73 8.61 25.62"]}, "run_times": ["search for the boundary's low forms, on the learned potential NEP89 (in LAMMPS) and the learned potential PET-MAD, 2 runs: 318 to 509 s each on 16 vCPUs (AMD EPYC).", "r²SCAN relaxation of the bulk, in our DFT code (1 atoms): 12 s on 16 vCPUs (AMD EPYC).", "r²SCAN relaxation of one form of the boundary, with single points of it and of the perfect crystal, in our DFT code, 4 runs (84 to 88 atoms): 659 to 788 s each on 16 vCPUs (AMD EPYC).", "r²SCAN relaxation of one form of the boundary, with single points of it and of the perfect crystal, in our DFT code (170 atoms): 801 s on 32 vCPUs (AMD EPYC).", "r²SCAN single points of the bicrystal and the perfect crystal, in our DFT code, 2 runs (84 to 88 atoms): 2,394 to 2,727 s each on 16 vCPUs (Intel Xeon).", "search for the weakest cut, on the learned potential PET-MAD (84 atoms): 50 s on 16 vCPUs (Intel Xeon).", "r²SCAN relaxation and single point of the cleaved cell, in our DFT code, 2 runs (84 atoms): 3,038 to 3,723 s each on 16 vCPUs (AMD EPYC, Intel Xeon).", "PBEsol relaxation of the bulk, in our DFT code (1 atoms): 13 s on 16 vCPUs (AMD EPYC).", "PBEsol single points of the bicrystal and the perfect crystal, in our DFT code (84 atoms): 1,163 s on 16 vCPUs (AMD EPYC).", "PBEsol single point of the cleaved cell, in our DFT code (84 atoms): 1,561 s on 16 vCPUs (AMD EPYC).", "RPBE relaxation of the bulk, in our DFT code (1 atoms): 13 s on 16 vCPUs (AMD EPYC).", "RPBE single points of the bicrystal and the perfect crystal, in our DFT code (84 atoms): 1,090 s on 16 vCPUs (AMD EPYC).", "RPBE single point of the cleaved cell, in our DFT code (84 atoms): 1,381 s on 16 vCPUs (AMD EPYC).", "r²SCAN single points of the bicrystal and the perfect crystal, in our DFT code (170 atoms): 1,611 s on 32 vCPUs (Intel Xeon)."]}